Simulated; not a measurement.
{"series": "On surfaces of AlF₃, SiCl₃(CH₃) hands one Cl to a metal atom, and leaves with one of the surface's halogen atoms", "what_changes": "the face or the site", "about": "These values are gathered from the members' own records, and the series may have further members that aren't given here. A pair of members is compared in the methods that have both. The methods disagree on it if two put it in opposite orders, each by more than any stated margin, and it's otherwise too close to tell if one is within that margin. Signs are counted likewise. A percentage is null where the mean size is within the margin. Agreement between methods doesn't show that they're right.", "quantities": [{"quantity": "the barrier from the lowest earlier minimum on the surface to the saddle, in eV", "methods_and_checks": ["A model of a step in thermal atomic layer etching. Materials and reagents are varied systematically, so this pair needn't be a known or workable etch. A star marks what is bound to the surface. Each gas is the one written molecule, though some would condense or form dimers, as those of Al and Ga do strongly. Plane-wave PAW DFT on slabs in the DFT code, with no zero-point terms. A learned potential proposed the structures, r²SCAN+rVV10 converged them, and any other method is a single point on those. This sort missed our check against the temperatures at which chlorosilanes begin to exchange Cl for F on fluoride powders, which tests only an order. Over 14 cases, the path's highest point over the free reagent in r²SCAN+rVV10 put 16 of 22 like pairs (73%) in the measured order, where the mark was 75% and chance gives 50%. No other reagent or sort of surface was tested. Si(CH₃)₄, which doesn't react, lay above SiCl₄ on 5 of the 5 fluorides that have both values, where the mark was 5 of 6. No single step's measured barrier was found. RPBE has no dispersion term, so can put a state that dispersion binds, as it does a large adsorbed molecule, far too high. The methods' agreement is therefore also counted without it. A search with twice the effort and another seed led DFT to a highest saddle or a product over 0.1 eV lower in 8 of 28 repeated cases (by up to 1.19 eV), and to another sort of outcome in 3. On bare oxides alone, it found a lower one in 4 of 7. "], "members": [{"member": "α-AlF₃(01-12) at its fivefold site", "note": "F* + SiCl₃(CH₃) → Cl* + SiFCl₂(CH₃). Si goes to a terminal F that isn't bonded to that Al atom. In r²SCAN+rVV10 this path's own products lie 0.4 eV above the saddle. Once the gas had left, the ligand moved to another atom.", "r²SCAN+rVV10": 0.29, "HSE06-D3(BJ)": 0.36, "rev-vdW-DF2": 0.34, "RPBE": 0.81, "ωB97M-V": 0.29}, {"member": "α-AlF₃(01-12) at its sixfold site", "note": "F* + SiCl₃(CH₃) → Cl* + SiFCl₂(CH₃). Si goes to a terminal F of the same Al atom. The path starts after a move of one of the surface's F, whose barrier is unknown. No path was converged up to one of its minima, so a higher saddle may lie there. Its path's highest saddle is another motion's."}, {"member": "α-AlF₃(01-12) with one added AlF₃ unit", "note": "F* + SiCl₃(CH₃) → Cl* + SiFCl₂(CH₃). Si goes to a terminal F of the same Al atom. Its own record lists a doubt. It counts from the gas bound at another site.", "r²SCAN+rVV10": 1.59, "HSE06-D3(BJ)": 1.59, "rev-vdW-DF2": 1.49, "RPBE": 1.08, "ωB97M-V": 1.6}], "agreement": {"margin": 0.03, "all methods but RPBE": {"on_each_member's_sign": {"agree": 2, "disagree": 0}, "on_each_pair's_order": {"agree": 1, "disagree": 0}}, "all methods": {"on_each_member's_sign": {"agree": 2, "disagree": 0}, "on_each_pair's_order": {"agree": 1, "disagree": 0}}, "HSE06-D3(BJ) against r²SCAN+rVV10": {"on_each_member's_sign": {"agree": 2, "disagree": 0}, "on_each_pair's_order": {"agree": 1, "disagree": 0}, "mean_difference": 0.035, "mean_absolute_difference_as_percent_of_the_mean_size": 3.7, "mean_absolute_difference_in_changes_between_members_as_percent_of_their_mean_size": 5.4}, "rev-vdW-DF2 against r²SCAN+rVV10": {"on_each_member's_sign": {"agree": 2, "disagree": 0}, "on_each_pair's_order": {"agree": 1, "disagree": 0}, "mean_difference": -0.025, "mean_absolute_difference_as_percent_of_the_mean_size": 8.0, "mean_absolute_difference_in_changes_between_members_as_percent_of_their_mean_size": 11.5}, "ωB97M-V against r²SCAN+rVV10": {"on_each_member's_sign": {"agree": 2, "disagree": 0}, "on_each_pair's_order": {"agree": 1, "disagree": 0}, "mean_difference": 0.005, "mean_absolute_difference_as_percent_of_the_mean_size": 0.5, "mean_absolute_difference_in_changes_between_members_as_percent_of_their_mean_size": 0.8}, "RPBE against r²SCAN+rVV10": {"on_each_member's_sign": {"agree": 2, "disagree": 0}, "on_each_pair's_order": {"agree": 1, "disagree": 0}, "mean_difference": 0.005, "mean_absolute_difference_as_percent_of_the_mean_size": 54.8, "mean_absolute_difference_in_changes_between_members_as_percent_of_their_mean_size": 79.2}}}, {"quantity": "the largest rise on the whole way from the reactants to the products, any desorption included, in eV", "methods_and_checks": ["A model of a step in thermal atomic layer etching. Materials and reagents are varied systematically, so this pair needn't be a known or workable etch. A star marks what is bound to the surface. Each gas is the one written molecule, though some would condense or form dimers, as those of Al and Ga do strongly. Plane-wave PAW DFT on slabs in the DFT code, with no zero-point terms. A learned potential proposed the structures, r²SCAN+rVV10 converged them, and any other method is a single point on those. This sort missed our check against the temperatures at which chlorosilanes begin to exchange Cl for F on fluoride powders, which tests only an order. Over 14 cases, the path's highest point over the free reagent in r²SCAN+rVV10 put 16 of 22 like pairs (73%) in the measured order, where the mark was 75% and chance gives 50%. No other reagent or sort of surface was tested. Si(CH₃)₄, which doesn't react, lay above SiCl₄ on 5 of the 5 fluorides that have both values, where the mark was 5 of 6. No single step's measured barrier was found. RPBE has no dispersion term, so can put a state that dispersion binds, as it does a large adsorbed molecule, far too high. The methods' agreement is therefore also counted without it. A search with twice the effort and another seed led DFT to a highest saddle or a product over 0.1 eV lower in 8 of 28 repeated cases (by up to 1.19 eV), and to another sort of outcome in 3. On bare oxides alone, it found a lower one in 4 of 7. "], "members": [{"member": "α-AlF₃(01-12) at its fivefold site", "note": "F* + SiCl₃(CH₃) → Cl* + SiFCl₂(CH₃). Si goes to a terminal F that isn't bonded to that Al atom. In r²SCAN+rVV10 this path's own products lie 0.4 eV above the saddle. Once the gas had left, the ligand moved to another atom. In r²SCAN+rVV10 it is the leaving molecule's desorption (with any later settling of the surface), after the exchange, from the most strongly bound state that a separate search found, into which no path was calculated. Along the path alone it's 0.69 eV.", "r²SCAN+rVV10": 1.39, "HSE06-D3(BJ)": 1.29, "rev-vdW-DF2": 1.16, "RPBE": 1.05, "ωB97M-V": 1.36}, {"member": "α-AlF₃(01-12) at its sixfold site", "note": "F* + SiCl₃(CH₃) → Cl* + SiFCl₂(CH₃). Si goes to a terminal F of the same Al atom. The path starts after a move of one of the surface's F, whose barrier is unknown. No path was converged up to one of its minima, so a higher saddle may lie there. Its own record lists a doubt.", "r²SCAN+rVV10": 1.29, "HSE06-D3(BJ)": 1.21, "rev-vdW-DF2": 1.06, "RPBE": 0.94, "ωB97M-V": 1.28}, {"member": "α-AlF₃(01-12) with one added AlF₃ unit", "note": "F* + SiCl₃(CH₃) → Cl* + SiFCl₂(CH₃). Si goes to a terminal F of the same Al atom. Its own record lists a doubt. It counts from the gas bound at another site.", "r²SCAN+rVV10": 1.59, "HSE06-D3(BJ)": 1.59, "rev-vdW-DF2": 1.49, "RPBE": 1.39, "ωB97M-V": 1.6}], "agreement": {"margin": 0.03, "all methods but RPBE": {"on_each_member's_sign": {"agree": 3, "disagree": 0}, "on_each_pair's_order": {"agree": 3, "disagree": 0}}, "all methods": {"on_each_member's_sign": {"agree": 3, "disagree": 0}, "on_each_pair's_order": {"agree": 3, "disagree": 0}}, "HSE06-D3(BJ) against r²SCAN+rVV10": {"on_each_member's_sign": {"agree": 3, "disagree": 0}, "on_each_pair's_order": {"agree": 3, "disagree": 0}, "mean_difference": -0.06, "mean_absolute_difference_as_percent_of_the_mean_size": 4.2, "mean_absolute_difference_in_changes_between_members_as_percent_of_their_mean_size": 33.3}, "rev-vdW-DF2 against r²SCAN+rVV10": {"on_each_member's_sign": {"agree": 3, "disagree": 0}, "on_each_pair's_order": {"agree": 3, "disagree": 0}, "mean_difference": -0.187, "mean_absolute_difference_as_percent_of_the_mean_size": 13.1, "mean_absolute_difference_in_changes_between_members_as_percent_of_their_mean_size": 43.3}, "ωB97M-V against r²SCAN+rVV10": {"on_each_member's_sign": {"agree": 3, "disagree": 0}, "on_each_pair's_order": {"agree": 3, "disagree": 0}, "mean_difference": -0.01, "mean_absolute_difference_as_percent_of_the_mean_size": 1.2, "mean_absolute_difference_in_changes_between_members_as_percent_of_their_mean_size": 13.3}, "RPBE against r²SCAN+rVV10": {"on_each_member's_sign": {"agree": 3, "disagree": 0}, "on_each_pair's_order": {"agree": 3, "disagree": 0}, "mean_difference": -0.297, "mean_absolute_difference_as_percent_of_the_mean_size": 20.8, "mean_absolute_difference_in_changes_between_members_as_percent_of_their_mean_size": 50.0}}}, {"quantity": "the saddle's energy from the gas, in eV", "methods_and_checks": ["A model of a step in thermal atomic layer etching. Materials and reagents are varied systematically, so this pair needn't be a known or workable etch. A star marks what is bound to the surface. Each gas is the one written molecule, though some would condense or form dimers, as those of Al and Ga do strongly. Plane-wave PAW DFT on slabs in the DFT code, with no zero-point terms. A learned potential proposed the structures, r²SCAN+rVV10 converged them, and any other method is a single point on those. This sort missed our check against the temperatures at which chlorosilanes begin to exchange Cl for F on fluoride powders, which tests only an order. Over 14 cases, the path's highest point over the free reagent in r²SCAN+rVV10 put 16 of 22 like pairs (73%) in the measured order, where the mark was 75% and chance gives 50%. No other reagent or sort of surface was tested. Si(CH₃)₄, which doesn't react, lay above SiCl₄ on 5 of the 5 fluorides that have both values, where the mark was 5 of 6. No single step's measured barrier was found. RPBE has no dispersion term, so can put a state that dispersion binds, as it does a large adsorbed molecule, far too high. The methods' agreement is therefore also counted without it. A search with twice the effort and another seed led DFT to a highest saddle or a product over 0.1 eV lower in 8 of 28 repeated cases (by up to 1.19 eV), and to another sort of outcome in 3. On bare oxides alone, it found a lower one in 4 of 7. "], "members": [{"member": "α-AlF₃(01-12) at its fivefold site", "note": "F* + SiCl₃(CH₃) → Cl* + SiFCl₂(CH₃). Si goes to a terminal F that isn't bonded to that Al atom. In r²SCAN+rVV10 this path's own products lie 0.4 eV above the saddle. Once the gas had left, the ligand moved to another atom.", "r²SCAN+rVV10": -0.57, "HSE06-D3(BJ)": -0.45, "rev-vdW-DF2": -0.35, "RPBE": 1.05, "ωB97M-V": -0.55}, {"member": "α-AlF₃(01-12) at its sixfold site", "note": "F* + SiCl₃(CH₃) → Cl* + SiFCl₂(CH₃). Si goes to a terminal F of the same Al atom. The path starts after a move of one of the surface's F, whose barrier is unknown. No path was converged up to one of its minima, so a higher saddle may lie there. Its path's highest saddle is another motion's."}, {"member": "α-AlF₃(01-12) with one added AlF₃ unit", "note": "F* + SiCl₃(CH₃) → Cl* + SiFCl₂(CH₃). Si goes to a terminal F of the same Al atom. Its own record lists a doubt.", "r²SCAN+rVV10": 0.77, "HSE06-D3(BJ)": 0.82, "rev-vdW-DF2": 0.84, "RPBE": 1.39, "ωB97M-V": 0.8}], "agreement": {"margin": 0.03, "all methods but RPBE": {"on_each_member's_sign": {"agree": 2, "disagree": 0}, "on_each_pair's_order": {"agree": 1, "disagree": 0}}, "all methods": {"on_each_member's_sign": {"agree": 1, "disagree": 1}, "on_each_pair's_order": {"agree": 1, "disagree": 0}}, "HSE06-D3(BJ) against r²SCAN+rVV10": {"on_each_member's_sign": {"agree": 2, "disagree": 0}, "on_each_pair's_order": {"agree": 1, "disagree": 0}, "mean_difference": 0.085, "mean_absolute_difference_as_percent_of_the_mean_size": 12.7, "mean_absolute_difference_in_changes_between_members_as_percent_of_their_mean_size": 5.2}, "rev-vdW-DF2 against r²SCAN+rVV10": {"on_each_member's_sign": {"agree": 2, "disagree": 0}, "on_each_pair's_order": {"agree": 1, "disagree": 0}, "mean_difference": 0.145, "mean_absolute_difference_as_percent_of_the_mean_size": 21.6, "mean_absolute_difference_in_changes_between_members_as_percent_of_their_mean_size": 11.2}, "ωB97M-V against r²SCAN+rVV10": {"on_each_member's_sign": {"agree": 2, "disagree": 0}, "on_each_pair's_order": {"agree": 1, "disagree": 0}, "mean_difference": 0.025, "mean_absolute_difference_as_percent_of_the_mean_size": 3.7, "mean_absolute_difference_in_changes_between_members_as_percent_of_their_mean_size": 0.7}, "RPBE against r²SCAN+rVV10": {"on_each_member's_sign": {"agree": 1, "disagree": 1}, "on_each_pair's_order": {"agree": 1, "disagree": 0}, "mean_difference": 1.12, "mean_absolute_difference_as_percent_of_the_mean_size": 167.2, "mean_absolute_difference_in_changes_between_members_as_percent_of_their_mean_size": 74.6}}}, {"quantity": "the adsorption energy, in eV", "methods_and_checks": ["A model of a step in thermal atomic layer etching. Materials and reagents are varied systematically, so this pair needn't be a known or workable etch. A star marks what is bound to the surface. Each gas is the one written molecule, though some would condense or form dimers, as those of Al and Ga do strongly. Plane-wave PAW DFT on slabs in the DFT code, with no zero-point terms. A learned potential proposed the structures, r²SCAN+rVV10 converged them, and any other method is a single point on those. This sort missed our check against the temperatures at which chlorosilanes begin to exchange Cl for F on fluoride powders, which tests only an order. Over 14 cases, the path's highest point over the free reagent in r²SCAN+rVV10 put 16 of 22 like pairs (73%) in the measured order, where the mark was 75% and chance gives 50%. No other reagent or sort of surface was tested. Si(CH₃)₄, which doesn't react, lay above SiCl₄ on 5 of the 5 fluorides that have both values, where the mark was 5 of 6. No single step's measured barrier was found. RPBE has no dispersion term, so can put a state that dispersion binds, as it does a large adsorbed molecule, far too high. The methods' agreement is therefore also counted without it. A search with twice the effort and another seed led DFT to a highest saddle or a product over 0.1 eV lower in 8 of 28 repeated cases (by up to 1.19 eV), and to another sort of outcome in 3. On bare oxides alone, it found a lower one in 4 of 7. "], "members": [{"member": "α-AlF₃(01-12) at its fivefold site", "note": "F* + SiCl₃(CH₃) → Cl* + SiFCl₂(CH₃). Once the gas had left, the ligand moved to another atom.", "r²SCAN+rVV10": -0.86, "HSE06-D3(BJ)": -0.8, "rev-vdW-DF2": -0.68, "RPBE": 0.24, "ωB97M-V": -0.84}, {"member": "α-AlF₃(01-12) at its sixfold site", "note": "F* + SiCl₃(CH₃) → Cl* + SiFCl₂(CH₃). Its own record lists a doubt.", "r²SCAN+rVV10": -0.86, "HSE06-D3(BJ)": -0.8, "rev-vdW-DF2": -0.68, "RPBE": 0.24, "ωB97M-V": -0.84}, {"member": "α-AlF₃(01-12) with one added AlF₃ unit", "note": "F* + SiCl₃(CH₃) → Cl* + SiFCl₂(CH₃). Its own record lists a doubt.", "r²SCAN+rVV10": -0.82, "HSE06-D3(BJ)": -0.77, "rev-vdW-DF2": -0.64, "RPBE": 0.32, "ωB97M-V": -0.8}], "agreement": {"margin": 0.03, "all methods but RPBE": {"on_each_member's_sign": {"agree": 3, "disagree": 0}, "on_each_pair's_order": {"agree": 0, "disagree": 0, "too_close_to_tell": 3}}, "all methods": {"on_each_member's_sign": {"agree": 0, "disagree": 3}, "on_each_pair's_order": {"agree": 0, "disagree": 0, "too_close_to_tell": 3}}, "HSE06-D3(BJ) against r²SCAN+rVV10": {"on_each_member's_sign": {"agree": 3, "disagree": 0}, "on_each_pair's_order": {"agree": 0, "disagree": 0, "too_close_to_tell": 3}, "mean_difference": 0.0567, "mean_absolute_difference_as_percent_of_the_mean_size": 6.7, "mean_absolute_difference_in_changes_between_members_as_percent_of_their_mean_size": null}, "rev-vdW-DF2 against r²SCAN+rVV10": {"on_each_member's_sign": {"agree": 3, "disagree": 0}, "on_each_pair's_order": {"agree": 2, "disagree": 0, "too_close_to_tell": 1}, "mean_difference": 0.18, "mean_absolute_difference_as_percent_of_the_mean_size": 21.3, "mean_absolute_difference_in_changes_between_members_as_percent_of_their_mean_size": null}, "ωB97M-V against r²SCAN+rVV10": {"on_each_member's_sign": {"agree": 3, "disagree": 0}, "on_each_pair's_order": {"agree": 2, "disagree": 0, "too_close_to_tell": 1}, "mean_difference": 0.02, "mean_absolute_difference_as_percent_of_the_mean_size": 2.4, "mean_absolute_difference_in_changes_between_members_as_percent_of_their_mean_size": null}, "RPBE against r²SCAN+rVV10": {"on_each_member's_sign": {"agree": 0, "disagree": 3}, "on_each_pair's_order": {"agree": 2, "disagree": 0, "too_close_to_tell": 1}, "mean_difference": 1.11, "mean_absolute_difference_as_percent_of_the_mean_size": 131.5, "mean_absolute_difference_in_changes_between_members_as_percent_of_their_mean_size": null}}}, {"quantity": "the reaction energy, in eV", "methods_and_checks": ["A model of a step in thermal atomic layer etching. Materials and reagents are varied systematically, so this pair needn't be a known or workable etch. A star marks what is bound to the surface. Each gas is the one written molecule, though some would condense or form dimers, as those of Al and Ga do strongly. Plane-wave PAW DFT on slabs in the DFT code, with no zero-point terms. A learned potential proposed the structures, r²SCAN+rVV10 converged them, and any other method is a single point on those. This sort missed our check against the temperatures at which chlorosilanes begin to exchange Cl for F on fluoride powders, which tests only an order. Over 14 cases, the path's highest point over the free reagent in r²SCAN+rVV10 put 16 of 22 like pairs (73%) in the measured order, where the mark was 75% and chance gives 50%. No other reagent or sort of surface was tested. Si(CH₃)₄, which doesn't react, lay above SiCl₄ on 5 of the 5 fluorides that have both values, where the mark was 5 of 6. No single step's measured barrier was found. RPBE has no dispersion term, so can put a state that dispersion binds, as it does a large adsorbed molecule, far too high. The methods' agreement is therefore also counted without it. A search with twice the effort and another seed led DFT to a highest saddle or a product over 0.1 eV lower in 8 of 28 repeated cases (by up to 1.19 eV), and to another sort of outcome in 3. On bare oxides alone, it found a lower one in 4 of 7. "], "members": [{"member": "α-AlF₃(01-12) at its fivefold site", "note": "F* + SiCl₃(CH₃) → Cl* + SiFCl₂(CH₃). Once the gas had left, the ligand moved to another atom. A first search with the ligand held on the reacting atom put it 0.7 eV higher in r²SCAN+rVV10.", "r²SCAN+rVV10": -0.17, "HSE06-D3(BJ)": -0.17, "rev-vdW-DF2": -0.12, "RPBE": -0.03, "ωB97M-V": -0.19}, {"member": "α-AlF₃(01-12) at its sixfold site", "note": "F* + SiCl₃(CH₃) → Cl* + SiFCl₂(CH₃). Its own record lists a doubt.", "r²SCAN+rVV10": -0.17, "HSE06-D3(BJ)": -0.17, "rev-vdW-DF2": -0.12, "RPBE": -0.03, "ωB97M-V": -0.19}, {"member": "α-AlF₃(01-12) with one added AlF₃ unit", "note": "F* + SiCl₃(CH₃) → Cl* + SiFCl₂(CH₃). Its own record lists a doubt.", "r²SCAN+rVV10": -0.21, "HSE06-D3(BJ)": -0.19, "rev-vdW-DF2": -0.15, "RPBE": -0.15, "ωB97M-V": -0.22}], "agreement": {"margin": 0.03, "all methods but RPBE": {"on_each_member's_sign": {"agree": 3, "disagree": 0}, "on_each_pair's_order": {"agree": 0, "disagree": 0, "too_close_to_tell": 3}}, "all methods": {"on_each_member's_sign": {"agree": 1, "disagree": 0, "too_close_to_tell": 2}, "on_each_pair's_order": {"agree": 0, "disagree": 0, "too_close_to_tell": 3}}, "HSE06-D3(BJ) against r²SCAN+rVV10": {"on_each_member's_sign": {"agree": 3, "disagree": 0}, "on_each_pair's_order": {"agree": 0, "disagree": 0, "too_close_to_tell": 3}, "mean_difference": 0.00667, "mean_absolute_difference_as_percent_of_the_mean_size": 3.6, "mean_absolute_difference_in_changes_between_members_as_percent_of_their_mean_size": null}, "rev-vdW-DF2 against r²SCAN+rVV10": {"on_each_member's_sign": {"agree": 3, "disagree": 0}, "on_each_pair's_order": {"agree": 0, "disagree": 0, "too_close_to_tell": 3}, "mean_difference": 0.0533, "mean_absolute_difference_as_percent_of_the_mean_size": 29.1, "mean_absolute_difference_in_changes_between_members_as_percent_of_their_mean_size": null}, "ωB97M-V against r²SCAN+rVV10": {"on_each_member's_sign": {"agree": 3, "disagree": 0}, "on_each_pair's_order": {"agree": 0, "disagree": 0, "too_close_to_tell": 3}, "mean_difference": -0.0167, "mean_absolute_difference_as_percent_of_the_mean_size": 9.1, "mean_absolute_difference_in_changes_between_members_as_percent_of_their_mean_size": null}, "RPBE against r²SCAN+rVV10": {"on_each_member's_sign": {"agree": 1, "disagree": 0, "too_close_to_tell": 2}, "on_each_pair's_order": {"agree": 2, "disagree": 0, "too_close_to_tell": 1}, "mean_difference": 0.113, "mean_absolute_difference_as_percent_of_the_mean_size": 61.8, "mean_absolute_difference_in_changes_between_members_as_percent_of_their_mean_size": null}}}]}